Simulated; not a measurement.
{"film": "amorphous InGaZnO₄", "defect": "one N in place of an O", "series": "N atoms in place of O in amorphous InGaZnO₄, from site to site", "method": "Plane-wave PAW DFT in our DFT code, at the one k-point (¼, ¼, ¼) and at the film's own fixed lattice. r²SCAN found the structures, with the middle of a smooth cutoff at 330 eV in the searches and then at 540 eV. HSE06, DD-PBE0 and HISS are single points at those structures, at 510 eV. DD-PBE0 has 1/ε∞ = 0.276 of exact exchange, by the film's calculated ε∞, and HISS is a double range-separated hybrid. An even number of electrons was relaxed without spin, and then tested for a lower magnetic state in r²SCAN, but not in the hybrids. \"HSE06, relaxed\" is no single point, but has each structure converged again in HSE06. At each charge DFT relaxed starting structures about the site. Where a first round of those gave a form of the wanted sort, with an even number of electrons, a learned potential proposed more. The lowest form of that sort was taken, which needn't be the lowest in the cell. Where hops were searched, it then settled, step by step, into any lower minimum that it reaches with its charge kept, either over less than 0.2 eV or, if that minimum is no hop away, by a way no higher than its lowest hop. The film wasn't annealed about it. At −1 it's the ion N³⁻ at the chosen O's site, or within 2.5 Å of it. At 0 that N has one hole, and at +1 it's bonded to a neighbouring O, wherever the two then lie. A lone N with two holes, or one that is bonded to several O, wasn't searched. A single hole counts as trapped if two atoms have at least 0.45 of its spin in r²SCAN, by Hirshfeld's moments. r²SCAN tends to spread a hole, and to distort the film too little about it. It may find none where a hybrid would, and the hybrids' single points may bind one too weakly. That, or a missed form, would make the correlation energy U too low. A formation energy has the Fermi level at the same method's conduction edge, counts N from ½N₂ and O from ½O₂ at rest, and has Kumagai and Oba's correction for a charge's images. A level (q/q′) is the Fermi level at which those charges' lowest forms tie. Unless they say otherwise, levels are counted from the same method's conduction edge in the perfect cell, with its atoms at rest, so a positive one is in the band. The valence edge is that cell's highest filled level, and a level under it means that the holes would rather be in the band. Two charges' forms may lie at different places, and what is calculated from both then includes the energy of that move. The edges are from a 2×2×2 mesh through Γ. Electrons that spread over more than a quarter of the atoms are the band's, and give no value. Atoms' charges and spins, lengths and harmonic wavenumbers are r²SCAN's, the last with all but the defect's own atoms held. A free energy adds the ideal gases, those atoms' modes and an O₂'s spin states, less the chosen O's three modes for each O of the film that those atoms include or replace, and no other change in the film's vibrations or edges. To see whether the glass itself had relaxed, each of r²SCAN's forms was undone and relaxed, which can miss a gain. A form one hop away wasn't, and may include one. It's the end of a hop that was recorded, and others may end lower. In, Ga and Zn count as bonded to O, F or N within 2.65, 2.35 and 2.5 Å, and to Cl within 0.35 more. Two anions are bonded within 2.1 Å, or 2.3 with Cl. A metal's count of O leaves out an added O₂. Its bond to O is broken or made if it passes that length by 0.15 Å on both sides. Coordinates are in Å from the middle of the defect's anions, or from the O that has most of a lone hole, as are a form's distances to the chosen site and to other forms. The film's change leaves out any atom that is added or taken out, with its bonds.", "film's_making": "The film is modelled by 8 cubic, periodic and stoichiometric cells of 168 atoms, with no surface and no hydrogen of their own. A learned potential cooled each from a melt, at 10 K/ps from 1,900 to 700 K, at no pressure. r²SCAN relaxed the cells to zero pressure, though a cube keeps a shear stress of about 1 GPa, and aged them: it put a vacancy (neutral, and +2) or a proton at each O, or a hydride beside each metal atom, relaxed, undid that and relaxed again, and kept any form that was over 0.04 eV lower with no O–O or metal–metal bond. A wider search can still find lower ones. A sputtered or ALD film isn't made so, and its structure may differ.", "known_errors": "At 30 sites of ten such defects in three compositions, r²SCAN's search was repeated with up to twice the starts and other random shakes. Of their 55 forms, 51 kept their energy within 0.05 eV. The other four differed by 0.3 to 0.5 eV (20 to 35% of r²SCAN's mean gap), two each way, so a search can miss a lower form. In cells four times as large, relaxed again in r²SCAN at the lower cutoff and with no new search, 55 formation energies moved by 0.13 eV, and 39 levels by 0.12 (root mean squares; both about 9% of that gap). Those of charged added O, of two holes and of two trapped electrons moved by up to 0.5. At the same structures, 16 r²SCAN levels differed in VASP by 0.04 eV, and 47 formation energies by 0.08 (root mean squares; 3 and 6% of that gap). From each method's conduction edge, 27 two-electron levels of added O, and of N, F or Cl in an O's place, lay on average 0.60 eV higher in r²SCAN than in the RPA with G₀W₀'s edge, and 0.42 higher in HSE06 (20 and 14% of G₀W₀'s gap). DD-PBE0's and HISS's differed from the RPA's by 2 and 4% of it (root mean squares).", "lab_check": "No energy or level of this defect in an amorphous film was compared with a measurement, so those and their trends with composition are unchecked. In crystals, the enthalpies of making Zn₃N₂, GaN and InN from their metals' oxides and N₂, with O₂ given off, were compared with measured ones, at 298 K and with r²SCAN's harmonic modes. HSE06's were 8% too low (0.39 eV for each N; a root mean square), which misses our bar of 0.2 eV, DD-PBE0's 8%, r²SCAN's 6% and HISS's 3%. HSE06's changes between metals were off by 22% of the measured changes, within our bar of 50%. In crystalline ZnO, the (0/−1) level's depth under the conduction edge was compared with a measured optical threshold. HSE06's was 45% too shallow (0.95 eV), which misses our bar of 0.3 eV, r²SCAN's 72%, DD-PBE0's 30% and HISS's 27%, though a threshold can overstate a level's depth. There HSE06 puts most of the neutral form's hole on N, as is observed. The level's change between oxides is unchecked. HSE06's gap of amorphous InGaZnO₄ is 21% under measured ones, and DD-PBE0's and HISS's are 8 to 9% over.", "cell": {"atoms": "In24 Ga24 Zn24 O96", "side_Å": 12.96, "film's_density_g/cm³": 5.84}, "site": "cell 4, site 162 (InGaZn), an O that was chosen at random, apart from its cell's others", "that_O_in_the_perfect_film": {"its_metals_(and_how_many_O_each_has)": "Ga at 1.86 Å (4 O), Zn at 1.97 Å (5 O), In at 2.21 Å (6 O)", "Bader_charge_e": -1.32, "electron's_potential_energy_over_the_mean_at_O_eV": 0.04, "atoms_within_3.5_Å_of_it_xyz": "O 0.00 0.00 0.00; Ga -1.39 0.02 -1.24; Zn 0.07 -1.94 0.35; In -0.19 1.22 1.84; Ga 0.56 2.25 -1.41; O 1.11 -2.00 -1.64; O -1.07 1.62 -2.04; O 0.30 2.80 0.39; O -2.00 -1.67 1.30; O 1.66 -1.86 1.64; Ga 2.03 -0.48 -2.18; O 2.01 1.30 1.95; In 2.99 -0.28 0.99; O -3.13 -0.05 -0.58; O -1.57 -1.36 -2.45; O -2.30 1.38 1.80; O 1.58 1.25 -2.57; O -0.30 -0.32 3.35"}, "cell's_gap_eV": {"r²SCAN": 1.54, "HSE06": 2.65, "DD-PBE0": 3.6, "HISS": 3.55, "HSE06, relaxed": 2.73}, "calculated_static_permittivity_in_the_correction": 13.1, "charges": [{"charge": "+1", "starting_structures": "33", "it_is": "N bonded to an O", "bonds": ["O–N at 1.525 Å"], "its_anions": [{"atom": "O", "its_metals_(and_how_many_O_each_has)": "Ga at 2.04 Å (5 O), In at 2.24 Å (6 O)", "Bader_charge_e": -0.91}, {"atom": "N", "its_metals_(and_how_many_O_each_has)": "Ga at 1.93 Å (3 O), Zn at 1.99 Å (4 O), In at 2.29 Å (5 O)", "Bader_charge_e": -0.9}], "from_the_chosen_site_Å": 1.85, "film's_change": {"furthest_move": "Zn by 0.50 Å", "bonds_broken": "1 Zn–O"}, "atoms_within_3.5_Å_xyz": "O -0.59 -0.34 0.35; N 0.59 0.34 -0.35; Ga -0.20 0.83 -2.04; Zn 1.79 -1.21 -0.61; Ga -2.13 0.98 0.46; In 1.03 2.14 1.00; O -1.99 0.92 -1.49; In -0.35 -1.10 2.44; O 1.00 0.66 2.57; Ga -1.29 -2.54 -0.19; O -1.10 2.45 0.99; O 0.44 -2.61 -1.22; O -2.32 0.02 2.21; O -0.44 -2.99 1.47; O 3.15 -0.83 0.85; O -0.35 -0.41 -3.41", "its_own_atoms'_wavenumbers_cm⁻¹": [769, 636, 554, 462, 385, 275], "highest_filled_Kohn–Sham_level,_where_it's_over_the_valence_edge_and_lies_at_the_defect,_from_the_conduction_edge_eV": {"HSE06": -2.46, "DD-PBE0": -3.4, "HISS": -3.36, "HSE06, relaxed": -2.4}, "formation_energy_eV": {"r²SCAN": 5.09, "HSE06": 5.21, "DD-PBE0": 5.64, "HISS": 5.75, "HSE06, relaxed": 5.23}, "of_which_the_images'_correction_in_r²SCAN_eV": 0.1, "to_add_for_a_free_energy_eV": {"against": "1 bar of N₂ and 0.2 bar of O₂", "100 °C": -0.04}}, {"charge": "0", "starting_structures": "7, of which 1 shared their charge with a band, or had no bond to hold it", "its_anions": [{"atom": "N", "its_metals_(and_how_many_O_each_has)": "Ga at 1.90 Å (3 O), Zn at 1.94 Å (3 O), In at 2.19 Å (5 O)", "Bader_charge_e": -1.18, "spin": 0.74}], "atoms_with_at_least_0.1_of_the_hole's_spin": [{"atom": "N", "its_metals_(and_how_many_O_each_has)": "Ga at 1.90 Å (3 O), Zn at 1.94 Å (3 O), In at 2.19 Å (5 O)", "Bader_charge_e": -1.18, "spin": 0.74, "is_the_defect's_own_atom": true}], "from_the_chosen_site_Å": 0.27, "film's_change": {"furthest_move": "Zn by 0.21 Å"}, "atoms_within_3.5_Å_xyz": "N 0.00 0.00 0.00; Ga -1.25 0.14 -1.41; Zn 0.41 -1.89 0.12; In -0.05 1.38 1.69; O -1.90 -1.49 1.13; O 1.30 -1.84 -1.88; O -0.91 1.74 -2.23; O 0.48 2.93 0.18; O 1.91 -1.75 1.52; Ga 0.71 2.43 -1.63; O -3.01 0.11 -0.77; O -2.18 1.55 1.67; O 2.19 1.46 1.78; O -0.14 -0.16 3.22; O -1.43 -1.21 -2.67; Ga 2.24 -0.33 -2.39; In 3.18 -0.14 0.85; Ga -3.17 0.01 1.19", "formation_energy_eV": {"r²SCAN": 4.71, "HSE06": 4.77, "DD-PBE0": 4.77, "HISS": 4.81, "HSE06, relaxed": 4.76}}, {"charge": "−1", "starting_structures": "25", "it_is": "a nitride ion", "its_anions": [{"atom": "N", "its_metals_(and_how_many_O_each_has)": "Ga at 1.94 Å (3 O), Zn at 2.00 Å (4 O), In at 2.23 Å (5 O), In at 2.46 Å (4 O)", "Bader_charge_e": -1.61}], "from_the_chosen_site_Å": 0.29, "film's_change": {"furthest_move": "In by 0.46 Å", "bonds_broken": "1 In–O"}, "atoms_within_3.5_Å_xyz": "N 0.00 0.00 0.00; Ga -1.54 -0.06 -1.17; Zn -0.19 -1.97 0.33; In -0.50 1.16 1.84; In 2.31 -0.18 0.84; Ga 0.31 2.09 -1.32; O -0.02 2.82 0.43; Ga 1.74 -0.57 -2.19; O -1.32 1.53 -2.04; O 0.86 -2.14 -1.72; O 1.47 -1.99 1.67; O 1.69 1.36 2.07; O 1.34 1.17 -2.59; O -2.29 -1.72 1.30; O 3.14 -0.49 -0.97; O -1.81 -1.42 -2.42; O -3.35 -0.07 -0.57; O -0.56 -0.41 3.36; O -2.62 1.33 1.87", "its_own_atoms'_wavenumbers_cm⁻¹": [573, 511, 372], "highest_filled_Kohn–Sham_level,_where_it's_over_the_valence_edge_and_lies_at_the_defect,_from_the_conduction_edge_eV": {"r²SCAN": -1.13, "HSE06": -2.09, "DD-PBE0": -3.02, "HISS": -2.91, "HSE06, relaxed": -2.13}, "formation_energy_eV": {"r²SCAN": 4.01, "HSE06": 3.8, "DD-PBE0": 3.44, "HISS": 3.73, "HSE06, relaxed": 3.76}, "of_which_the_images'_correction_in_r²SCAN_eV": 0.11, "to_add_for_a_free_energy_eV": {"against": "1 bar of N₂ and 0.2 bar of O₂"}}], "between_the_charges'_forms_in_r²SCAN_Å": {"+1 and 0": 1.6, "+1 and −1": 2.1, "0 and −1": 0.5}, "levels_from_the_conduction_edge_eV": {"(+1/−1)": {"r²SCAN": -0.54, "HSE06": -0.7, "DD-PBE0": -1.1, "HISS": -1.01, "HSE06, relaxed": -0.73}, "(+1/0)": {"r²SCAN": -0.39, "HSE06": -0.44, "DD-PBE0": -0.87, "HISS": -0.94, "HSE06, relaxed": -0.46}, "(0/−1)": {"r²SCAN": -0.7, "HSE06": -0.97, "DD-PBE0": -1.33, "HISS": -1.08, "HSE06, relaxed": -1.0}}, "those_levels_over_the_valence_edge_eV": {"(+1/−1)": {"r²SCAN": 1.0, "HSE06": 1.95, "DD-PBE0": 2.5, "HISS": 2.54, "HSE06, relaxed": 2.0}, "(+1/0)": {"r²SCAN": 1.16, "HSE06": 2.21, "DD-PBE0": 2.73, "HISS": 2.61, "HSE06, relaxed": 2.27}, "(0/−1)": {"r²SCAN": 0.85, "HSE06": 1.68, "DD-PBE0": 2.27, "HISS": 2.47, "HSE06, relaxed": 1.73}}, "correlation_energy_U,_the_second_electron's_level_less_the_first's_eV": {"r²SCAN": -0.31, "HSE06": -0.53, "DD-PBE0": -0.46, "HISS": -0.14, "HSE06, relaxed": -0.54}, "stablest_of_these_charges_at_the_conduction_edge,_before_any_hop": {"r²SCAN": "−1", "HSE06": "−1", "DD-PBE0": "−1", "HISS": "−1", "HSE06, relaxed": "−1"}, "those_methods_agree_on_it": true, "formation_energy_of_this_site's_bare_vacancy,_before_any_settling_elsewhere,_by_charge_eV": {"+2": {"r²SCAN": 3.87, "HSE06": 4.05, "DD-PBE0": 4.89, "HISS": 4.96, "HSE06, relaxed": 4.09}, "0": {"r²SCAN": 4.07, "HSE06": 3.87, "DD-PBE0": 3.93, "HISS": 4.2, "HSE06, relaxed": 3.87}}, "energy_of_filling_it_from_½N₂,_with_electrons_at_the_conduction_edge_eV": {"from charge 0 to −1": {"r²SCAN": -0.06, "HSE06": -0.07, "DD-PBE0": -0.49, "HISS": -0.47, "HSE06, relaxed": -0.11}, "from charge +2 to −1": {"r²SCAN": 0.14, "HSE06": -0.24, "DD-PBE0": -1.44, "HISS": -1.23, "HSE06, relaxed": -0.33}}, "note_on_the_runs": "A run of rough relaxations has up to four, with the time of all and the steps of the longest.", "run_times": ["rough r²SCAN relaxations of a search, in our DFT code, 27 runs (168 atoms): 55 to 1,217 s each on 4 vCPUs (AMD EPYC, Intel Xeon).", "relaxations with a learned potential, and not DFT, 2 runs (168 atoms): 8 s each on one shared H100.", "r²SCAN relaxation and single point, in our DFT code, 3 runs (168 atoms): 182 to 545 s each on 8 vCPUs (AMD EPYC, Intel Xeon).", "single points in HSE06, DD-PBE0, HISS, with the search for lower states, in our DFT code, 3 runs (168 atoms): 43 to 99 s each on one H100.", "HSE06 relaxation and single point, in our DFT code, 3 runs (168 atoms): 24 to 44 s each on one H100.", "r²SCAN force constants by finite differences, in our DFT code, 3 runs (168 atoms): 193 to 654 s each on 8 vCPUs (AMD EPYC, Intel Xeon).", "the molecule N₂ in each method, with its modes, in our DFT code (2 atoms): 578 s on 8 vCPUs (Intel Xeon).", "the molecule O₂ in each method, in our DFT code (2 atoms): 231 s on 8 vCPUs (AMD EPYC).", "r²SCAN relaxation and single point, in our DFT code (168 atoms): 13 s on one H200.", "single points in HSE06, DD-PBE0, HISS, with the search for lower states, in our DFT code (168 atoms): 51 s on one H200.", "HSE06 relaxation and single point, in our DFT code (168 atoms): 25 s on one H200.", "single points in r²SCAN, HSE06, DD-PBE0, HISS, with the search for lower states, in our DFT code (168 atoms): 118 s on one H200.", "single points in HSE06, with the search for lower states, in our DFT code (168 atoms): 38 s on one H200."]}